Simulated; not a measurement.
{"material": "amorphous SiO₂/largely crystalline HfO₂ with an oxide layer of 75% Al and 25% P", "family": "dipole layers between amorphous silica and largely crystalline hafnia", "design": {"dopant": "Al", "codopant": "P", "share": 25}, "added_cations_1e14_per_cm2": {"Al": 5.44, "P": 1.81}, "method": "Learned potentials made this structure. NEP89 quenched the two films, and PET-MAD relaxed them, and then, with every mass set to 25 u, melted the middle of the stack at 5000 K, held it at 3200 K for 4.5 ps, cooled it to 1400 K in 9 ps and then to 100 K, and relaxed it. r²SCAN at 500 eV (PAW, Γ point, dipole correction) then relaxed it for up to 12 steps, towards 0.12 eV/Å. Atoms tagged 0 stayed where the potentials put them, and those tagged 2 moved as one body. The undoped stacks' and crystalline oxides' values were calculated beforehand in the DFT code, with the same PAW files. A threshold shift is the vacuum step of a blank, which is the same stack with a layer of HfO₂, less this stack's. In trials with P alone, no chain of bonds joined the silica to the hafnia in 3 of 16 cells. The shift of such a cell is that of two separate faces with the oxide between them, and not of a bonded gate stack.", "check_against_measurements": "This method missed its check: for six elements, differences between mean shifts were 0.32 V off, where 0.25 was allowed and predicting no change gives 0.44. That supports a large change's direction, and not its size. The other quantities are unchecked. Measured with Al alone, in other stacks: +40 mV for each 10¹⁴/cm² (Suarez-Segovia et al., IEEE Electron Device Letters), and +0.12 V for 0.56 nm of its oxide (Zheng et al., IEEE Transactions on Electron Devices, 2022). No measured shift was compared for P.", "limits": "There is no silicon channel, gate metal or fixed charge, and the layer was put at the interface by hand. The potentials have no explicit long-range electrostatics. PET-MAD's energies favour large dipoles more than r²SCAN's do, so it probably exaggerates differences between layers. The slab's free faces can set its gap. The melt's height is fixed by an assumed volume for each oxide, which the added thickness mostly repeats.", "note": "This is one small glass. Its step scatters from glass to glass by 0.6 to 1.2 V, depending on the layer, so only the mean of many is a prediction. A state's shares are as the DFT code divides it among the atoms, and another division would give other shares.", "zero_of_the_shifts": "The blank only adds HfO₂ to HfO₂, which should shift nothing, yet its vacuum step lies 0.26 ± 0.05 V from that of the stack with no layer, for an unknown cause. So the zero of these shifts is unsure by about that much, and those from the blank were mostly more negative than the measured ones.", "threshold_shift_of_all_cells_V": {"mean": 0.041, "standard_error": 0.094, "cells": 127, "mean_from_the_stack_with_no_layer": 0.302}, "r2SCAN": {"vacuum_step_hafnia_less_silica_eV": -1.812, "slab_gap_eV": 3.871, "highest_filled_state_shares": {"Si": 0.01, "O": 0.95, "Hf": 0.0, "Al": 0.01, "P": 0.04}, "lowest_empty_state_shares": {"Si": 0.0, "O": 0.39, "Hf": 0.6, "Al": 0.0, "P": 0.0}, "threshold_shift_V": 1.191, "largest_force_left_eV_per_angstrom": 0.058, "dopants": {"Al": {"effective_coordination_number": 3.84, "oxygen_bond_angstrom": 1.761, "share_of_its_oxygens_on_Si": 0.45, "share_of_its_oxygens_on_Hf": 0.5}, "P": {"effective_coordination_number": 3.92, "oxygen_bond_angstrom": 1.533, "share_of_its_oxygens_on_Si": 0.12, "share_of_its_oxygens_on_Hf": 0.38}}, "Si_O_Si_bridges": 43, "oxygens_on_one_Si": 10, "O_O_bonds": 0}, "structure_from_the_learned_potentials": {"cell_angstrom": [10.5, 10.5, 29.0], "elements": "Si O O Si Si O O O O Si O O O Si O Si O Si O O O O Si O Si Si Si Si O O Si O O O Si Si Si Si O O O O Si O O O Si O O O O O O O O Si O O O O O O O O O Si O Si O Si O Si O O O Hf O O Hf O Hf Hf Hf O O Hf Hf O Hf O O O Hf O Hf O O O O O Hf Hf O O Hf O Hf O O O O O O Hf Hf O O Hf O O O O O Hf O Hf O O O Hf O Hf O O O Hf Hf O O Hf O O O O O Al Al O Al O O Al O O O O O O O Al P O O Al O P", "tags": "0111101011101010110111000111001100110100100001010011111111011110001000012122112121212112222112111121222122111121111221221211222222122112121121211111111111111111111111", "positions_angstrom": [[6.169, 8.598, 8.505], [0.931, 10.117, 11.79], [9.834, 3.183, 9.771], [0.226, 8.73, 11.406], [7.424, 3.632, 12.894], [3.147, 6.063, 6.746], [2.633, 5.242, 11.022], [7.966, 6.501, 6.002], [5.535, 8.045, 9.938], [7.943, 8.342, 11.889], [7.275, 2.191, 12.198], [3.481, 0.656, 8.166], [3.394, 4.999, 13.458], [1.668, 5.991, 7.436], [6.661, 7.565, 12.511], [1.436, 3.488, 6.137], [2.755, 9.662, 13.602], [2.184, 0.258, 12.593], [7.749, 8.847, 8.696], [0.306, 3.074, 15.012], [5.252, 1.293, 10.164], [1.34, 7.544, 11.402], [9.06, 3.06, 6.482], [9.16, 4.525, 7.127], [2.323, 1.757, 8.353], [9.844, 4.076, 11.124], [3.92, 4.854, 11.926], [1.494, 6.213, 10.471], [2.502, 4.258, 5.124], [5.231, 5.897, 5.346], [8.877, 7.925, 9.348], [8.428, 4.442, 11.871], [0.892, 1.212, 8.875], [1.892, 6.64, 8.916], [5.418, 7.379, 11.438], [0.3, 2.254, 13.529], [6.396, 6.218, 6.49], [3.815, 8.484, 13.759], [6.425, 4.864, 7.427], [9.197, 1.808, 7.516], [8.011, 3.574, 14.493], [5.918, 7.503, 7.345], [6.14, 3.351, 6.85], [2.119, 2.193, 6.801], [5.834, 2.175, 7.92], [3.0, 2.661, 9.542], [3.899, 4.96, 5.773], [4.172, 8.04, 12.248], [10.445, 3.09, 5.542], [4.702, 3.563, 6.101], [0.391, 7.136, 16.171], [3.193, 0.812, 11.483], [0.086, 5.433, 10.656], [0.165, 3.289, 12.307], [5.094, 5.802, 11.34], [3.909, 2.057, 10.785], [4.284, 3.3, 11.692], [8.845, 0.891, 9.925], [7.493, 2.953, 5.967], [4.786, 5.507, 15.651], [8.219, 7.288, 10.662], [10.162, 8.772, 9.868], [1.719, 1.539, 13.446], [9.209, 6.753, 8.334], [0.376, 6.528, 6.515], [5.028, 0.92, 8.584], [7.364, 9.77, 11.454], [9.854, 1.72, 8.998], [5.696, 10.062, 8.084], [9.309, 6.097, 6.885], [1.32, 4.409, 7.496], [3.339, 5.725, 14.882], [7.375, 10.22, 22.059], [5.162, 8.877, 14.622], [2.121, 2.484, 23.824], [5.625, 3.856, 22.349], [6.084, 4.366, 13.434], [7.438, 10.258, 18.757], [3.877, 6.44, 23.452], [2.031, 8.969, 20.218], [2.125, 3.854, 22.351], [5.501, 10.09, 17.98], [9.124, 9.106, 22.352], [5.711, 3.432, 20.305], [5.628, 5.294, 23.875], [7.17, 1.789, 19.876], [0.312, 7.86, 19.767], [7.373, 7.694, 21.867], [0.377, 6.441, 23.452], [0.372, 7.693, 21.867], [9.125, 7.736, 23.825], [7.048, 6.129, 19.122], [2.101, 10.349, 18.082], [5.627, 0.044, 23.874], [0.718, 5.776, 17.483], [6.342, 8.137, 17.708], [9.747, 6.398, 18.798], [9.307, 1.285, 19.687], [2.122, 7.734, 23.827], [4.018, 0.917, 17.178], [2.124, 9.105, 22.353], [7.377, 6.441, 23.451], [3.87, 7.693, 21.868], [1.217, 3.757, 17.844], [0.375, 1.192, 23.449], [0.375, 10.219, 22.061], [0.587, 2.553, 19.548], [0.228, 9.242, 18.216], [2.356, 1.294, 19.546], [9.403, 3.877, 20.068], [0.371, 2.443, 21.865], [4.361, 6.121, 18.804], [3.749, 9.047, 18.244], [8.319, 4.664, 18.532], [7.296, 8.057, 19.616], [9.125, 0.044, 23.875], [3.868, 2.443, 21.866], [5.686, 6.28, 17.419], [0.377, 4.97, 22.062], [2.126, 0.043, 23.876], [2.184, 3.714, 20.288], [5.622, 2.486, 23.82], [1.833, 6.773, 18.899], [3.624, 7.678, 19.717], [2.128, 5.293, 23.876], [3.875, 1.192, 23.45], [9.122, 2.486, 23.821], [3.875, 4.969, 22.061], [5.623, 7.735, 23.823], [9.125, 3.857, 22.349], [8.722, 1.57, 16.239], [7.376, 1.192, 23.448], [3.874, 10.219, 22.062], [5.518, 8.716, 20.196], [0.556, 1.313, 17.812], [5.624, 9.107, 22.35], [3.897, 2.655, 19.771], [7.37, 2.445, 21.864], [3.017, 2.532, 15.686], [9.272, 0.387, 17.847], [9.126, 5.294, 23.875], [7.525, 2.845, 18.331], [7.376, 4.972, 22.059], [5.133, 0.795, 13.945], [4.098, 3.298, 17.835], [7.647, 0.904, 11.148], [6.208, 4.221, 15.212], [2.151, 5.125, 15.845], [9.142, 3.223, 15.76], [1.812, 9.805, 16.248], [5.504, 2.703, 15.894], [8.755, 0.339, 14.883], [9.433, 9.689, 16.023], [7.372, 10.079, 14.142], [6.196, 10.487, 16.18], [9.619, 1.189, 13.648], [5.313, 1.022, 19.47], [3.142, 7.309, 14.654], [6.972, 4.945, 16.716], [0.407, 8.821, 16.309], [5.923, 10.284, 14.653], [9.524, 4.502, 16.91], [9.058, 8.752, 20.262], [1.643, 3.426, 16.165], [9.478, 8.518, 12.478], [4.218, 2.364, 16.613]]}, "structure_after_r2SCAN": {"cell_angstrom": [10.5, 10.5, 29.0], "elements": "Si O O Si Si O O O O Si O O O Si O Si O Si O O O O Si O Si Si Si Si O O Si O O O Si Si Si Si O O O O Si O O O Si O O O O O O O O Si O O O O O O O O O Si O Si O Si O Si O O O Hf O O Hf O Hf Hf Hf O O Hf Hf O Hf O O O Hf O Hf O O O O O Hf Hf O O Hf O Hf O O O O O O Hf Hf O O Hf O O O O O Hf O Hf O O O Hf O Hf O O O Hf Hf O O Hf O O O O O Al Al O Al O O Al O O O O O O O Al P O O Al O P", "tags": "0111101011101010110111000111001100110100100001010011111111011110001000012122112121212112222112111121222122111121111221221211222222122112121121211111111111111111111111", "positions_angstrom": [[6.169, 8.598, 8.505], [0.918, 10.117, 11.798], [9.846, 3.201, 9.719], [0.231, 8.724, 11.401], [7.469, 3.677, 12.807], [3.147, 6.063, 6.746], [2.644, 5.245, 10.994], [7.966, 6.501, 6.002], [5.538, 8.064, 9.928], [7.954, 8.349, 11.869], [7.29, 2.24, 12.122], [3.481, 0.656, 8.166], [3.466, 5.078, 13.392], [1.668, 5.991, 7.436], [6.678, 7.567, 12.497], [1.436, 3.488, 6.137], [2.82, 9.717, 13.541], [2.189, 0.28, 12.539], [7.749, 8.847, 8.696], [0.366, 3.151, 14.897], [5.256, 1.298, 10.16], [1.357, 7.553, 11.407], [9.06, 3.06, 6.482], [9.16, 4.525, 7.127], [2.323, 1.757, 8.353], [9.887, 4.106, 11.052], [3.954, 4.875, 11.861], [1.514, 6.234, 10.461], [2.502, 4.258, 5.124], [5.231, 5.897, 5.346], [8.881, 7.927, 9.339], [8.488, 4.472, 11.805], [0.892, 1.212, 8.875], [1.892, 6.64, 8.916], [5.448, 7.379, 11.411], [0.351, 2.313, 13.431], [6.396, 6.218, 6.49], [3.884, 8.553, 13.712], [6.425, 4.864, 7.427], [9.197, 1.808, 7.516], [8.064, 3.637, 14.403], [5.918, 7.503, 7.345], [6.14, 3.351, 6.85], [2.119, 2.193, 6.801], [5.834, 2.175, 7.92], [3.019, 2.694, 9.505], [3.899, 4.96, 5.773], [4.206, 8.038, 12.223], [10.445, 3.09, 5.542], [4.702, 3.563, 6.101], [0.536, 7.259, 16.03], [3.148, 0.837, 11.394], [0.099, 5.472, 10.591], [0.267, 3.344, 12.207], [5.123, 5.808, 11.251], [3.914, 2.079, 10.752], [4.294, 3.31, 11.671], [8.863, 0.892, 9.935], [7.493, 2.953, 5.967], [4.896, 5.614, 15.536], [8.224, 7.285, 10.65], [10.166, 8.768, 9.867], [1.75, 1.557, 13.409], [9.209, 6.753, 8.334], [0.376, 6.528, 6.515], [5.028, 0.92, 8.584], [7.373, 9.769, 11.418], [9.854, 1.72, 8.998], [5.696, 10.062, 8.084], [9.309, 6.097, 6.885], [1.32, 4.409, 7.496], [3.437, 5.816, 14.8], [7.545, 10.413, 21.869], [5.241, 8.961, 14.559], [2.292, 2.677, 23.635], [5.796, 4.049, 22.16], [6.152, 4.455, 13.33], [7.599, 10.444, 18.604], [4.047, 6.632, 23.262], [2.191, 9.142, 20.015], [2.295, 4.047, 22.162], [5.65, 10.262, 17.842], [9.294, 9.299, 22.162], [5.872, 3.634, 20.112], [5.798, 5.487, 23.686], [7.353, 1.971, 19.694], [0.466, 7.999, 19.589], [7.544, 7.887, 21.678], [0.547, 6.634, 23.262], [0.542, 7.886, 21.678], [9.295, 7.928, 23.635], [7.21, 6.33, 18.924], [2.266, 10.482, 17.954], [5.797, 0.237, 23.685], [0.878, 5.904, 17.33], [6.54, 8.342, 17.524], [9.914, 6.531, 18.656], [9.469, 1.451, 19.52], [2.292, 7.927, 23.637], [4.124, 1.069, 17.061], [2.294, 9.298, 22.164], [7.547, 6.634, 23.262], [4.04, 7.886, 21.679], [1.315, 3.87, 17.708], [0.545, 1.384, 23.26], [0.545, 10.412, 21.872], [0.749, 2.702, 19.391], [0.375, 9.36, 18.044], [2.507, 1.461, 19.408], [9.523, 4.04, 19.915], [0.541, 2.635, 21.676], [4.55, 6.311, 18.599], [3.93, 9.186, 18.069], [8.457, 4.838, 18.363], [7.465, 8.246, 19.434], [9.295, 0.237, 23.686], [4.039, 2.635, 21.676], [5.864, 6.491, 17.218], [0.547, 5.163, 21.873], [2.296, 0.236, 23.686], [2.35, 3.897, 20.107], [5.792, 2.679, 23.631], [2.005, 6.927, 18.721], [3.785, 7.831, 19.532], [2.298, 5.486, 23.687], [4.046, 1.385, 23.26], [9.292, 2.679, 23.631], [4.045, 5.162, 21.872], [5.793, 7.928, 23.634], [9.296, 4.049, 22.16], [8.839, 1.658, 16.121], [7.546, 1.385, 23.258], [4.044, 10.411, 21.872], [5.685, 8.902, 20.009], [0.722, 1.435, 17.659], [5.795, 9.299, 22.161], [4.065, 2.827, 19.589], [7.541, 2.638, 21.675], [3.1, 2.637, 15.53], [9.452, 0.491, 17.706], [9.296, 5.487, 23.686], [7.686, 3.014, 18.142], [7.546, 5.164, 21.87], [5.232, 0.838, 13.749], [4.174, 3.47, 17.65], [7.641, 0.909, 11.128], [6.306, 4.331, 15.097], [2.245, 5.198, 15.735], [9.215, 3.326, 15.657], [1.976, 9.919, 16.129], [5.593, 2.808, 15.74], [8.83, 0.419, 14.771], [9.586, 9.794, 15.874], [7.464, 10.107, 14.047], [6.285, 10.664, 16.024], [9.638, 1.282, 13.515], [5.478, 1.214, 19.312], [3.218, 7.399, 14.635], [7.104, 5.098, 16.557], [0.571, 8.942, 16.152], [6.01, 10.364, 14.517], [9.652, 4.641, 16.748], [9.236, 8.938, 20.079], [1.712, 3.502, 16.029], [9.483, 8.505, 12.47], [4.301, 2.503, 16.458]]}, "run_times": ["melt and quench of 2 cells with the learned potential PET-MAD, 64 runs (166 atoms): 2,057 to 5,194 s each on 4 vCPUs (AMD EPYC, Intel Xeon).", "r²SCAN relaxation, 127 runs (166 atoms): 99 to 726 s each on 16 vCPUs (AMD EPYC, Intel Xeon).", "HSE06 single point, 4 runs (166 atoms): 439 to 823 s each on 16 vCPUs (AMD EPYC, Intel Xeon)."]}